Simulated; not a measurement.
{"reaction": "SeMeBr → SeMe + Br", "what": "Loss of Br from bromo(methyl)selenium as a radical, in the gas", "ligands": {"Me": "methyl"}, "about": "Each species is calculated as one uncharged molecule in vacuum, in its lowest form found, whatever its form in a real solid, liquid or vapour. Molecules are chosen to fill series, and some have never been made.", "series": ["Loss of Br from MMeBr as a radical, in the gas", "Loss of X from SeMeX as a radical, in the gas", "Loss of Br from SeBrZ as a radical, in the gas"], "method": {"program": "The DFT code, in Gaussian basis sets, with all electrons and scalar relativity (X2C).", "structures": "Shapes, conformers and spins were searched with the learned potential OrbMol-v2. The lowest few of each spin were then relaxed in PBE0-D3(BJ), which also gave the harmonic vibrations. That used x2c-TZVPPall on C and H, and the energies' basis on other atoms.", "energies": "Single points on those structures, each with a search for lower electronic states, in x2c-TZVPPall (quadruple zeta from K on) with added diffuse functions, and with no counterpoise correction. Open shells are unrestricted, and so is a singlet where that lowers it. Each species has the spin that is lowest in ωB97M-V, which is the main method. ωB97M(2) is a double hybrid.", "CCSD(T)": "On restricted Hartree–Fock orbitals, in x2c-TZVPPall, plus MP2's change on going to x2c-QZVPPall with added diffuse functions. Hf to Hg instead have cc-pwCVTZ-PP and cc-pwCVQZ-PP, with core potentials. The valence is correlated, with any shells just under it, and the rest is frozen. It isn't extrapolated to a complete basis.", "thermal_terms": "An ideal gas at 1 bar, of rigid rotors with PBE0-D3(BJ)'s unscaled harmonic vibrations. The entropy of modes under about 100 cm⁻¹ is damped by Grimme's formula. Only one conformer counts, so entropies and free energies of floppy molecules are rough. All the methods share these terms, and the spin–orbit shift.", "charges_and_bond_orders": "Intrinsic charges and spin populations come from the DFT code's own form of intrinsic atomic orbitals, and bond orders are Wiberg–Mayer indices in similar orbitals.", "spin_orbit_coupling": "Only degenerate radicals' first-order lowering is counted, from their PBE0 orbitals, or for a free atom from the DFT code's built-in PBE atom."}, "check_against_measurements": "On 36 measured main-group bond enthalpies (nearly all to H, halogens or alkyls, and none of them to Ga or In), ωB97M-V is off by a mean of 10 kJ/mol (3.1%), and passes the marks that were set beforehand. Its changes between like molecules are 18% off, and 40 of the 40 clear ones have the right sign. The other methods' mean errors are PBE0-D3(BJ) 4.7% on 39, r²SCAN-D4 5.4% on 39, ωB97M(2) 3.3%, CCSD(T) 3.3% on 38. Cases that the two ωB97M functionals were probably fitted to don't count for those.", "check_of_the_search": "Of 139 random reactions that were searched again, with 2.5 times the effort and other random starts, 0 of 263 species and 2 of 32 saddles came out over 4 kJ/mol lower. The largest fall in a barrier was 41 kJ/mol (13%). The reaction enthalpies moved by a mean of 0.1 kJ/mol (0.04%). That leaves out 1 whose repeat hadn't ended.", "products_less_reactants": {"enthalpy_at_298_K_kJ_per_mol": {"ωB97M-V": 203.1, "PBE0-D3(BJ)": 218.3, "r²SCAN-D4": 217.1, "ωB97M(2)": 214.7, "CCSD(T)": 209.9}, "agreement": "The 5 values agree on its sign. They span 15 kJ/mol, or 7% of ωB97M-V's.", "its_parts_kJ_per_mol": {"ωB97M-V electronic energy": 234.0, "spin–orbit shift": -25.8, "PBE0-D3(BJ) zero-point energy": -7.5, "heating to 298 K": 2.4}, "PBE0-D3(BJ)_entropy_at_298_K_J_per_mol_K": 115, "ωB97M-V_Gibbs_energy_at_1_bar_kJ_per_mol": {"298 K": 169, "500 K": 145, "700 K": 122}, "D3(BJ)_dispersion's_part_of_PBE0's_value_kJ_per_mol": 6.0}, "the_broken_bond_in_PBE0-D3(BJ)": {"ligand": "Br", "distances_Å": {"Se–Br": 2.313}, "bond_order": 0.96, "relaxed_force_constant_N_per_m": 224, "ligand's_intrinsic_charge_e": -0.16, "ligand's_Bader_charge_e": -0.24, "electronic_energy_to_part_the_unrelaxed_fragments_kJ_per_mol": 249, "their_relaxation_afterwards_kJ_per_mol": {"the rest": 0, "the ligand": 0}}, "ceilings_on_the_rate": {"method": "A rough ceiling, as no path was searched: the equilibrium constant, times the rate at which the two products would rejoin if every collision of hard spheres 5 Å across did so, and at most kT/h. A barrier to rejoining, a change of spin or the need to line up makes the real rate lower, perhaps by powers of ten. It's the forward rate alone, in the high-pressure limit, so a small molecule at a reactor's pressure can be far slower, and a surface far faster. The rates aren't checked against measurements, and an error of 10 kJ/mol changes one 8-fold at 300 °C. The methods share their entropies, whose error can be tenfold too, and isn't in the spread.", "200 °C": {"log10_of_the_rate_per_s": {"ωB97M-V": -6.6, "PBE0-D3(BJ)": -8.3, "r²SCAN-D4": -8.2, "ωB97M(2)": -7.9, "CCSD(T)": -7.4}, "spread_across_methods_in_powers_of_ten": 1.7, "in_ωB97M-V": {"set_by": "the products' parting", "ΔH_kJ_per_mol": 203, "log10_of_the_prefactor_of_exp(−ΔH/RT)_per_s": 15.8}}, "300 °C": {"log10_of_the_rate_per_s": {"ωB97M-V": -2.7, "PBE0-D3(BJ)": -4.1, "r²SCAN-D4": -4.0, "ωB97M(2)": -3.8, "CCSD(T)": -3.4}, "spread_across_methods_in_powers_of_ten": 1.4, "in_ωB97M-V": {"set_by": "the products' parting", "ΔH_kJ_per_mol": 203, "log10_of_the_prefactor_of_exp(−ΔH/RT)_per_s": 15.8}}, "400 °C": {"log10_of_the_rate_per_s": {"ωB97M-V": 0.0, "PBE0-D3(BJ)": -1.2, "r²SCAN-D4": -1.1, "ωB97M(2)": -0.9, "CCSD(T)": -0.5}, "spread_across_methods_in_powers_of_ten": 1.2, "in_ωB97M-V": {"set_by": "the products' parting", "ΔH_kJ_per_mol": 204, "log10_of_the_prefactor_of_exp(−ΔH/RT)_per_s": 15.8}}}, "species": [{"species": "SeMeBr", "name": "bromo(methyl)selenium", "formula": "CH3BrSe", "spin": "singlet", "starts_relaxed": {"by the learned potential": 24, "by DFT, until clearly higher": 3}, "in_PBE0-D3(BJ)": {"bonds_to_the_centre": [{"ligand": "Me", "count": 1, "distances_Å": {"Se–C": 1.935}, "bond_order": 1.02, "relaxed_force_constant_N_per_m": 258, "ligand's_intrinsic_charge_e": -0.04}, {"ligand": "Br", "count": 1, "distances_Å": {"Se–Br": 2.313}, "bond_order": 0.96, "relaxed_force_constant_N_per_m": 224, "ligand's_intrinsic_charge_e": -0.16}], "angles_degrees": {"Br–Se–C": [98]}, "centre's_charge_e": {"intrinsic": 0.2, "Bader": 0.28}, "dipole_moment_D": 2.07, "highest_filled_level_eV": -6.48, "orbital_gap_eV": 4.25, "zero_point_energy_kJ_per_mol": 99.9, "entropy_at_298_K_J_per_mol_K": 314, "strongest_harmonic_infrared_bands_[cm⁻¹,km/mol]": [[310, 6], [905, 8], [1437, 8], [1466, 12], [3064, 6]], "atoms_Å": "Se 0.000 0.000 0.000; C -0.123 -0.071 -1.930; H -1.163 -0.019 -2.242; H 0.464 0.729 -2.373; H 0.300 -1.038 -2.206; Br -0.938 2.092 0.306"}}, {"species": "SeMe", "name": "methylselenium", "formula": "CH3Se", "spin": "doublet", "⟨S²⟩_in_ωB97M-V": 0.753, "starts_relaxed": {"by the learned potential": 16, "by DFT, until clearly higher": 3}, "in_PBE0-D3(BJ)": {"bonds_to_the_centre": [{"ligand": "Me", "count": 1, "distances_Å": {"Se–C": 1.932}, "bond_order": 1.06, "relaxed_force_constant_N_per_m": 264, "ligand's_intrinsic_charge_e": -0.04}], "centre's_charge_e": {"intrinsic": 0.04, "Bader": 0.06}, "centre's_intrinsic_spin_population": 0.99, "dipole_moment_D": 1.49, "highest_filled_level_eV": -6.3, "orbital_gap_eV": 2.54, "zero_point_energy_kJ_per_mol": 92.3, "entropy_at_298_K_J_per_mol_K": 254, "strongest_harmonic_infrared_bands_[cm⁻¹,km/mol]": [[520, 29], [1366, 6], [1459, 12], [3056, 5], [3144, 7]], "atoms_Å": "Se 0.000 0.000 0.000; C -0.362 -0.458 -1.841; H -1.317 -0.046 -2.160; H 0.434 0.002 -2.432; H -0.327 -1.535 -1.984"}}, {"species": "Br", "name": "bromine atom", "formula": "Br", "smiles": "[Br]", "spin": "doublet", "⟨S²⟩_in_ωB97M-V": 0.752}], "run_times": ["search over shapes, conformers and spins, with the learned potential OrbMol-v2, 2 runs (5 to 6 atoms): 17 to 45 s each on 4 vCPUs (AMD EPYC, Intel Xeon).", "PBE0-D3(BJ) relaxations and vibrations, in the DFT code, 3 runs (1 to 6 atoms): 7 to 196 s each on 4 vCPUs (AMD EPYC, Intel Xeon).", "single points in four functionals, with PBE0's charges and bond orders, in the DFT code, 3 runs (1 to 6 atoms): 12 to 91 s each on 4 vCPUs (AMD EPYC, Intel Xeon).", "CCSD(T) in a triple-zeta basis, and MP2 in a quadruple-zeta one, in the DFT code (6 atoms): 24 s on 8 vCPUs (AMD EPYC).", "CCSD(T) in a triple-zeta basis, and MP2 in a quadruple-zeta one, in the DFT code, 2 runs (1 to 5 atoms): 4 to 53 s each on 4 vCPUs (AMD EPYC).", "PBE0-D3(BJ) single points of the two unrelaxed fragments, in the DFT code (5 atoms): 10 s on 4 vCPUs (AMD EPYC)."]}